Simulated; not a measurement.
{"formula": "MgIr6Ga5", "space_group": "Cmmm", "property": "orbital make-up of the electronic states", "method": {"name": "r²SCAN, with Löwdin's projections of the states", "program": "our DFT code", "known_error": "In our tests on 61 crystals, our DFT code and VASP agreed within 0.05 eV on a centre and 1 point on a share nine times in ten, but another choice of orbitals often changes a share by 10 to 60% of itself, and typically moves a centre by 0.1 eV, or by 0.3 for an early metal's d and 0.7 for a metal's p."}, "notes": ["Our DFT code projects the states on free atoms' orbitals, made orthogonal by Löwdin's method, and our own script averages over energy, so counts and shares are approximate.", "A shell's centre is the mean energy of the middle 80% of its filled states, over all its element's atoms, and its marks are the means around their 10% and 90% points. Its count includes its share of the bonds, so a formally empty shell has one too.", "Energies are from the Fermi level, and states are counted down to −12 eV, or −17 for Ga 4s and Ga 4p. A shell may have gaps between its marks, so its centre is a mean and needn't be a level. Weight in a distant band can pull a mark far out, and the centre too.", "Densities of states are of both spins, and are converged to about 5%, except beside narrow peaks and in dips. Those at the Fermi level are averaged over about 0.1 eV, so beside a steep edge they take in its tail.", "The rest of the states lies in shells that aren't named, such as most elements' outer s, or in no orbital, as between the atoms. Most metals' empty p shells aren't projected on, so their neighbours' counts and shares take in part of that weight.", "These states are calculated without spin–orbit coupling, which would split Ir 5d."], "values": {"filled_shells": {"Ir 5d": {"electrons_per_atom": 8.2, "centre_eV": -3.47, "lower_mark_eV": -6.2, "upper_mark_eV": -1.6}, "Ga 4s": {"electrons_per_atom": 1.0, "centre_eV": -8.64, "lower_mark_eV": -11.1, "upper_mark_eV": -5.2}, "Ga 4p": {"electrons_per_atom": 2.3, "centre_eV": -5.31, "lower_mark_eV": -9.4, "upper_mark_eV": -2.0}}, "states_at_the_fermi_level_per_eV_per_atom": 0.12, "mean_states_per_eV_per_atom_in_ranges_from_the_fermi_level": {"−1.5 to 0 eV": 0.26, "−0.3 to 0 eV": 0.13, "0 to 0.3 eV": 0.14, "0 to 1.5 eV": 0.44}, "shares_at_the_fermi_level_percent": {"Ir 5d": 69, "Ga 4p": 17, "Ga 4s": 2, "the rest": 12}, "states_at_the_fermi_level_per_eV_per_atom_of_its_element": {"Ir 5d": 0.17, "Ga 4s": 0.007, "Ga 4p": 0.05}}, "structure": {"cell": {"a": 4.281, "b": 12.844, "c": 6.055}, "sites": [["Mg", "2a", 0, 0, 0], ["Ir", "4l", 0, 0.5, 0.259], ["Ir", "8n", 0, 0.1702, 0.2518], ["Ga", "2d", 0, 0, 0.5], ["Ga", "4i", 0, 0.3382, 0], ["Ga", "4j", 0, 0.3337, 0.5]], "relaxed_in": "r²SCAN", "starting_structure": "a calculated one from the Alexandria database"}, "ground_state": {"method": "r²SCAN", "program": "our DFT code", "energy_above_hull_meV_per_atom": 0, "magnetic_order": "none"}, "notes_on_the_results": {"notes": ["Within 1.5 eV of the Fermi level the density of states, per eV and atom and averaged over about 0.1 eV, is highest (0.84) at +0.65 eV. It stays above half of that from +0.48 to +1.23 eV. Within 1.5 eV of the Fermi level it is lowest (0.12) at the Fermi level."]}, "run_times": {"this_property": ["Our DFT code, r²SCAN single point with density of states (12 atoms, 486 k-points, 2,816-point k-mesh for the density of states): 50 s on 16 vCPUs (AMD EPYC)."]}}